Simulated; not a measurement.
{"formula": "BaSr3Sn4O12", "space_group": "Pm", "property": "spin–orbit splittings at the band edges", "method": {"name": "r²SCAN with spin–orbit coupling", "program": "dft", "known_error": "In our tests on 11 semiconductors with no atom heavier than tellurium, r²SCAN's split-off energies were typically 5% under the measured ones (in Carrier and Wei, arXiv:cond-mat/0403409), while its gaps are usually too narrow, and its spin splittings have had only one test against measurement (Sakano et al., arXiv:1205.3005)."}, "notes": ["The bands, and so the gap, were made self-consistent with spin–orbit coupling, with no atom moved.", "Coordinates of k are in the reciprocal axes of the conventional cell.", "The remaining notes are on the crystal's structure and ground state.", "The gap of an oxide of Zn, Cd, In or tetravalent Sn in r²SCAN is often half the real one."], "values": {"r²SCAN_gap_without_the_coupling_eV": 2.37, "r²SCAN_gap_with_the_coupling_eV": 2.38, "valence_top_at": "zone-boundary point k = (0.5, 0, 0.5)", "conduction_bottom_at": "Γ", "valence_spin_splitting_meV": 0, "valence_spin_splitting_coefficient_α_eV_Å": "under 0.05", "conduction_spin_splitting_meV": 0, "conduction_spin_splitting_coefficient_α_eV_Å": "under 0.05"}, "structure": {"cell": {"a": 5.768, "b": 8.126, "c": 5.757, "beta": 89.8}, "sites": [["Ba", "1a", 0.0054, 0, 0.0071], ["Sr", "1a", 0.4963, 0, 0.5182], ["Sr", "1b", -0.0022, 0.5, 0.9775], ["Sr", "1b", 0.5023, 0.5, 0.4823], ["Sn", "2c", 0.5017, 0.2524, 0.9992], ["Sn", "2c", 1.0019, 0.252, 0.4964], ["O", "1a", 0.544, 0, 0.9779], ["O", "1a", 0.9403, 0, 0.5023], ["O", "1b", 0.0625, 0.5, 0.4958], ["O", "1b", 0.4382, 0.5, 0.0192], ["O", "2c", 0.2341, 0.232, 0.7658], ["O", "2c", 0.2809, 0.2168, 0.2769], ["O", "2c", 0.7312, 0.2866, 0.7273], ["O", "2c", 0.7754, 0.2822, 0.2247]], "relaxed_in": "r²SCAN", "starting_structure": "a calculated one from the Materials Project"}, "ground_state": {"method": "r²SCAN", "program": "dft", "energy_above_hull_meV_per_atom": 10, "magnetic_order": "none"}, "notes_on_the_results": {"notes": ["Without the coupling, neither edge is a threefold level that lies clear of the other bands, so no split-off energy is given.", "Spins at the valence edge: the band's two branches lie within 1 meV of each other. Near the zone-boundary point k = (0.5, 0, 0.5) they have no splitting that is linear in k, or one with a coefficient under 0.05 eV Å. The fit gives about 0.049, which is too small to be resolved here.", "Spins at the conduction edge: the band's two branches lie within 1 meV of each other. Near Γ they have no splitting that is linear in k, or one with a coefficient under 0.05 eV Å."]}, "run_times": {"this_property": ["r²SCAN+SOC single point with band energies (20 atoms, 36 k-points, with a search for the band edges over many further k-points): 1.7 min on 16 vCPUs (AMD EPYC)."]}}